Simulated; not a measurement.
{"formula": "SrLaMg2", "space_group": "P4/mmm", "property": "plasma frequency and Fermi velocity", "method": {"name": "r²SCAN", "program": "The DFT code and BoltzTraP2 26.3.1", "known_error": "In our tests on 28 metals, its plasma frequencies missed the measured ones by 13% in the median and were mostly too high, most of all in the magnets Fe and FeSn, at 1.7 and 2.6 times the measured."}, "notes": ["BoltzTraP2 interpolated the bands from 198 irreducible k-points. The sums over the Fermi surface are at 300 K, without spin–orbit coupling. The plasma frequency is Drude's, unscreened. All electrons are taken to have one mean free path λ, which isn't calculated. Correlations that make electrons heavier are left out.", "These are the figures of the magnetic order that is given, and can change much with that order."], "caution": "The crystal's structure or ground state is in some doubt; see the notes after the results.", "structure": {"cell": {"a": 4.111, "c": 8.118}, "sites": [["Sr", "1a", 0, 0, 0], ["La", "1b", 0, 0, 0.5], ["Mg", "2h", 0.5, 0.5, 0.2714]], "relaxed_in": "r²SCAN", "starting_structure": "a calculated one from the Alexandria database"}, "values": {"plasma_frequency_eV": 2.86, "rms_fermi_velocity_1e5_m_per_s": 3.74, "resistivity_times_mean_free_path_1e-16_ohm_m2": 23.8, "lowest_plasma_frequency_eV": 1.96, "highest_plasma_frequency_eV": 3.22, "resistivity_times_mean_free_path_along_best_axis_1e-16_ohm_m2": 19.0, "resistivity_times_mean_free_path_along_worst_axis_1e-16_ohm_m2": 48.4}, "ground_state": {"method": "r²SCAN", "program": "dft", "energy_above_hull_meV_per_atom": 35, "magnetic_order": "antiferromagnetic", "kind_of_order_is_decided_in_this_method": false}, "notes_on_the_results": {"notes": ["The plasma frequency is 3.22 eV in the ab plane and 1.96 along c, with a root mean square of 2.86. On their own k-mesh, these sums have 0.77 states per eV and atom at the Fermi level.", "The resistivity times λ is 19.0 × 10⁻¹⁶ Ω m² in the ab plane and 48.4 along c, with a harmonic mean of 23.8.", "The remaining notes are on the crystal's structure and ground state.", "Learned potentials relaxed some other structures of this formula and put them higher, and DFT didn't calculate them, so one may still be lower.", "The magnetic order is undecided, since the lowest states are too close to rank with confidence. DFT often gives a metal weak moments that the real one lacks, so this one's may not be real."]}, "run_times": {"this_property": ["r²SCAN single point with band energies, 5 runs (8 atoms, 768 k-points, spin-polarised): from 25 s (bands at 90 k-points) to 39 s (bands at 320 k-points) on 16 vCPUs (AMD EPYC), summing to 2.7 min.", "BoltzTraP2, band interpolation and Boltzmann transport, 3 runs (8 atoms, 16 bands): from 5 s (40 irreducible k-points) to 5 s (198 irreducible k-points) on 4 vCPUs (AMD EPYC), summing to 15 s.", "Together these used 44 vCPU-minutes."]}}